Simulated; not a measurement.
{"formula": "Fe5B3", "space_group": "I4/mcm", "property": "plasma frequency and Fermi velocity", "method": {"name": "r²SCAN", "program": "The DFT code and BoltzTraP2 26.3.1", "known_error": "In our tests on 28 metals, its plasma frequencies missed the measured ones by 13% in the median and were mostly too high, most of all in the magnets Fe and FeSn, at 1.7 and 2.6 times the measured."}, "notes": ["BoltzTraP2 interpolated the bands from 330 irreducible k-points. The sums over the Fermi surface are at 300 K, without spin–orbit coupling. The plasma frequency is Drude's, unscreened. All electrons are taken to have one mean free path λ, which isn't calculated. Correlations that make electrons heavier are left out.", "These are the figures of the magnetic order that is given, and can change much with that order.", "The remaining notes are on the crystal's structure and ground state.", "r²SCAN puts the magnetic metals Cr, Fe and Co too low in energy beside many of their compounds, so one that has been made can seem unstable, most of all where that element is among its competing phases.", "r²SCAN can give a metal moments that are too large, or that the real one lacks, and can choose the wrong order."], "values": {"plasma_frequency_eV": 4.28, "rms_fermi_velocity_1e5_m_per_s": 3.71, "resistivity_times_mean_free_path_1e-16_ohm_m2": 10.9, "lowest_plasma_frequency_eV": 4.03, "highest_plasma_frequency_eV": 4.4, "resistivity_times_mean_free_path_along_best_axis_1e-16_ohm_m2": 10.3, "resistivity_times_mean_free_path_along_worst_axis_1e-16_ohm_m2": 12.5, "spin_polarisation_of_current_percent": 24}, "structure": {"cell": {"a": 5.377, "c": 9.922}, "sites": [["Fe", "4c", 0, 0, 0], ["Fe", "16l", 0.1705, 0.6705, 0.1466], ["B", "4a", 0, 0, 0.25], ["B", "8h", 0.3819, 0.8819, 0]], "relaxed_in": "r²SCAN", "starting_structure": "a calculated one, made by putting other elements into a structure from the Materials Project or the Crystallography Open Database and relaxing it with the learned potential PET-OMat"}, "ground_state": {"method": "r²SCAN", "program": "dft", "energy_above_hull_meV_per_atom": 12, "magnetic_order": "ferromagnetic"}, "notes_on_the_results": {"notes": ["The plasma frequency is 4.40 eV in the ab plane and 4.03 along c, with a root mean square of 4.28.", "The resistivity times λ is 10.3 × 10⁻¹⁶ Ω m² in the ab plane and 12.5 along c, with a harmonic mean of 10.9.", "The mean plasma frequency is 3.38 eV for the majority spin and 2.63 eV for the minority spin, which add in squares. In these sums the two spins have 0.18 and 0.27 states per eV and atom, with root-mean-square velocities of 4.61 and 2.96 × 10⁵ m/s. With one relaxation time, the current's spin polarisation is 24%, in favour of the majority spin."]}, "run_times": {"this_property": ["r²SCAN single point with band energies, 5 runs (16 atoms, 600 k-points, spin-polarised): from 17 s (bands at 66 k-points) to 30 s (bands at 320 k-points) on 16 vCPUs (AMD EPYC), summing to 2.1 min.", "BoltzTraP2, band interpolation and Boltzmann transport, 3 runs (16 atoms, 16 bands): from 8 s (66 irreducible k-points) to 9 s (330 irreducible k-points) on 4 vCPUs (AMD EPYC), summing to 26 s.", "Together these used 36 vCPU-minutes."]}}